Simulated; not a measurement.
{"formula": "CuHfF6", "space_group": "I4/mmm", "property": "electric field gradients and quadrupole couplings", "method": {"name": "r²SCAN+U (U = 3 eV on Cu)", "program": "dft", "known_error": "In our tests on 74 crystals, none a known magnet or with a U, 83 quadrupole couplings lay typically 10% from the measured ones, but small ones can be far off, and in four salts with nearly degenerate d orbitals Fe's Mössbauer splittings were mostly 1.6 to 3 times too large."}, "notes": ["The gradients are for atoms at rest. Vzz is the tensor's principal value of largest size. A coupling is the size of eQVzz/h, for the isotope's tabulated quadrupole moment Q (Stone, IAEA, INDC(NDS)-0833, 2021). A site's number counts its element's sites in the structure's order.", "Spin–orbit coupling is left out, which can move the gradients at and beside Hf. In our tests it moved some heavy elements' by next to nothing, and Bi's in Bi₂Se₃ by over half.", "The gradients are those of the magnetic state, whose order, uneven filling of the orbitals or slight distortion can give a site a gradient or an asymmetry that the structure's symmetry forbids. Where it makes a site's atoms differ, the largest is given. An NQR line leaves out the hyperfine field of that order, which would split it.", "The remaining notes are on the crystal's structure and ground state.", "In our tests on five chlorides and bromides, the gap in r²SCAN with a U was up to 1.5 eV too narrow. We have tested no fluoride, whose gap may be several eV too narrow.", "r²SCAN+U can choose the wrong magnetic order, or give one to a crystal that really has none.", "With a U, an order of the d orbitals can distort a crystal far more than it really does."], "caution": "The crystal's structure or ground state is in some doubt; see the notes after the results.", "structure": {"cell": {"a": 5.734, "c": 7.827}, "sites": [["Cu", "2a", 0, 0, 0], ["Hf", "2b", 0, 0, 0.5], ["F", "4e", 0, 0, 0.2423], ["F", "8h", 0.2546, 0.2546, 0]], "relaxed_in": "r²SCAN+U (U = 3 eV on Cu)", "starting_structure": "a calculated one from the Open Quantum Materials Database"}, "values": {"sites": {"Cu": {"Vzz_1e21_V_per_m2": 32.2, "asymmetry": 0.0, "Vzz_axis": "along c (towards a neighbouring F)", "isotope": "63Cu", "quadrupole_coupling_size_MHz": 171, "highest_NQR_line_MHz": 85.5}, "Hf": {"Vzz_1e21_V_per_m2": 12.6, "asymmetry": 0.0, "isotope": "177Hf", "quadrupole_coupling_size_MHz": 1025, "highest_NQR_line_MHz": 220}, "F1": {"Vzz_1e21_V_per_m2": 11.2, "asymmetry": 0.0}, "F2": {"Vzz_1e21_V_per_m2": 7.44, "asymmetry": 0.07}}}, "ground_state": {"method": "r²SCAN+U", "program": "dft", "energy_above_hull_meV_per_atom": 39, "magnetic_order": "antiferromagnetic"}, "notes_on_the_results": {"notes": ["By Löwdin's projections, Cu's d orbitals hold 9.09 electrons, and dxy + dx²−y² − (dxz + dyz)/2 − dz² is +0.85, with z along the axis of Vzz. These counts move charge from anions to cations, so they compare only between sites with like neighbours, and to about 0.03 electron. A positive imbalance makes Vzz more positive, but uneven p orbitals, which aren't counted, often outweigh it.", "The remaining notes are on the crystal's structure and ground state.", "The crystal's relaxation began in space group Fm-3m with 8 atoms in the primitive cell, and didn't keep that symmetry.", "Another structure of this formula, one built by analogy with a form of CuZrF₆, in space group P-1, lies 7 meV per atom below the crystal.", "The electrons with a U may settle in several states, and this is the lowest that a search found in this cell."]}, "run_times": {"this_property": ["r²SCAN+U single point with electric field gradients (16 atoms, 256 k-points, spin-polarised): 38 s on 16 vCPUs (AMD EPYC).", "r²SCAN+U single point (16 atoms, 256 k-points, spin-polarised): 49 s on 16 vCPUs (AMD EPYC).", "Together these used 23 vCPU-minutes."]}}